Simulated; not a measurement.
{"formula": "BaS", "space_group": "Fm-3m", "property": "the elastic constants, and the bulk, shear and Young's moduli", "method": {"name": "small strains, starting from the crystal as relaxed in PBE+D3", "program": "our DFT code", "run_in": "PBE+D3", "as_run": ["Our DFT code strained the relaxed crystal, in PBE+D3."], "in_general": "The cell is strained slightly along each independent direction, its atoms are relaxed, and the elastic constants are read from the stresses, in the ground state's own method and magnetic order. The moduli are Hill's means for a dense polycrystal at 0 K. They say how a perfect crystal gives at first, and nothing of when it yields or breaks. Our DFT code, VASP or ABINIT gives the forces and stresses, and our own scripts fit the constants to them. Outside our DFT code they also relax the atoms, and they correct VASP's stress for its cutoff."}, "notes": ["Our DFT code strained the relaxed crystal, in PBE+D3."], "structure": {"cell": {"a": 6.36}, "sites": [["Ba", "4a", 0, 0, 0], ["S", "4b", 0.5, 0.5, 0.5]], "relaxed_in": "PBE+D3", "starting_structure": "a measured one from the Crystallography Open Database"}, "values": {"bulk_modulus_in_GPa": 45, "shear_modulus_in_GPa": 25, "Young's_modulus_in_GPa": 64}, "notes_on_the_results": {"notes": ["Elastic constants in GPa (atoms relaxed under strains of about 1%): C₁₁ = 102, C₁₂ = 16.2, C₄₄ = 17.7.", "A polycrystal, by Hill's mean: bulk modulus 44.8 GPa, shear modulus 25.4 GPa, Young's modulus 64.2 GPa, Poisson's ratio 0.26."]}, "run_times": {"this_calculation": ["Our DFT code, PBE+D3 relaxation in a fixed cell for the elastic constants, 2 runs (2 atoms, 7×7×7 k-mesh, 1 step): 1 s each on 4 vCPUs (Intel Xeon)."]}}